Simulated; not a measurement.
{"series": "a molecule that takes the H off one passivated site (at H108, a dangling bond on As, backed by one As, one Ga and one In) in a stack of Al₂O₃ on As-terminated In₀.₅Ga₀.₅As(001), by the molecule", "what_changes": "the molecule", "about": "These values are gathered from the members' own records, and the series may have further members that aren't given here. A pair of members is compared in the methods that have both. The methods disagree on it if two put it in opposite orders, each by more than any stated margin, and it's otherwise too close to tell if one is within that margin. Signs are counted likewise. A percentage is null where the mean size is within the margin. Agreement between methods doesn't show that they're right.", "quantities": [{"quantity": "the barrier from the start, in eV", "methods_and_checks": ["Plane-wave PAW DFT, with waves that fade out about a cutoff of 510 eV and end at 561, the one k-point (¼, ¼, ¼) and 0.01 eV of Gaussian smearing. A learned potential proposed each route, and r²SCAN and HSE06 each relaxed its ends and its elastic band, unless a member's note says otherwise. The other hybrids are single points on HSE06's path, and the other functionals on r²SCAN's. Each member has its own lowest route, so the partner atoms can differ, as well as what the series changes. A route has a start and an end. Each is this route's own local minimum, with the reactants or the products side by side, and their lowest form can lie well under it. Against 10 measured activation energies of H₂'s reaction with dangling bonds and of the H's loss, with zero-point terms, HSE06 was 0.35 eV off on average (16% of their size). That missed our marks, but beat predicting no change between like cases. The others' mean misses were: HISS 0.36 eV (17%), r²SCAN 0.39 eV (18%). At the Si and Ge of a channel, its barriers counted from H₂ in the gas were on average 0.33 eV too low (21%), and its energies to free an H atom 0.48 eV too high (18%). Some of the measured barriers count from H₂ dissolved in the oxide, which could move that first error by 0.1 eV (6%) either way. Those are all in Si, SiGe, SiC or SiO₂, and no other material's, passivant's or step's energy was checked. On Al₂O₃ on As-terminated In₀.₅Ga₀.₅As(001): Its faces' As was allowed to bond to the film's metal but not to O, which sets a large dipole. Seven As atoms there are threefold. In HSE06 the film's bands, and probably its defects' levels with them, lie 1.7 eV lower against the channel than on a cation-terminated (001) face, and the barrier for electrons is 1.1 eV in place of 2.8. Measured barriers are nearer the latter."], "members": [{"member": "H₂", "note": "In HSE06 and r²SCAN the program warned that an end may lie above its minimum, which would make the barrier from it too low. In HSE06 the path passes a well of at least 0.58 eV, so it is more than one step, and only one of its tops was climbed. In HSE06 the path dips at least 0.39 eV under its start on that side of the top, so the barrier from that dip is higher. In r²SCAN the path passes a well of at least 0.64 eV, so it is more than one step, and only one of its tops was climbed. In r²SCAN the path dips at least 0.40 eV under its start on that side of the top, so the barrier from that dip is higher.", "HSE06": 0.88, "HISS": 1.04, "r²SCAN": 0.78, "r²SCAN+rVV10": 0.76, "RPBE": 0.64}, {"member": "H₂O", "note": "In HSE06 and r²SCAN the program warned that an end may lie above its minimum, which would make the barrier from it too low. In HSE06 and r²SCAN an atom over 5 Å away moves by over 0.4 Å between the ends, so the energies may include a change in the stack itself. In HSE06 the path from the end has to climb at least 0.91 eV out of a well past the top, which is more than its barrier. So no rate is given that way. In HSE06 the path passes a well of at least 0.91 eV, so it is more than one step, and only one of its tops was climbed. In HSE06 the path dips at least 0.15 eV under its start on that side of the top, so the barrier from that dip is higher. In r²SCAN the path passes a well of at least 0.29 eV, so it is more than one step, and only one of its tops was climbed. In r²SCAN the path dips at least 0.12 eV under its start on that side of the top, so the barrier from that dip is higher.", "HSE06": 1.86, "HISS": 2.1, "r²SCAN": 1.63, "r²SCAN+rVV10": 1.62, "RPBE": 1.39}], "agreement": {"margin": 0.05, "all methods": {"on_each_member's_sign": {"agree": 2, "disagree": 0}, "on_each_pair's_order": {"agree": 1, "disagree": 0}}, "HISS against HSE06": {"on_each_member's_sign": {"agree": 2, "disagree": 0}, "on_each_pair's_order": {"agree": 1, "disagree": 0}, "mean_difference": 0.2, "mean_absolute_difference_as_percent_of_the_mean_size": 14.6, "mean_absolute_difference_in_changes_between_members_as_percent_of_their_mean_size": 8.2}, "r²SCAN against HSE06": {"on_each_member's_sign": {"agree": 2, "disagree": 0}, "on_each_pair's_order": {"agree": 1, "disagree": 0}, "mean_difference": -0.165, "mean_absolute_difference_as_percent_of_the_mean_size": 12.0, "mean_absolute_difference_in_changes_between_members_as_percent_of_their_mean_size": 13.3}, "r²SCAN+rVV10 against HSE06": {"on_each_member's_sign": {"agree": 2, "disagree": 0}, "on_each_pair's_order": {"agree": 1, "disagree": 0}, "mean_difference": -0.18, "mean_absolute_difference_as_percent_of_the_mean_size": 13.1, "mean_absolute_difference_in_changes_between_members_as_percent_of_their_mean_size": 12.2}, "RPBE against HSE06": {"on_each_member's_sign": {"agree": 2, "disagree": 0}, "on_each_pair's_order": {"agree": 1, "disagree": 0}, "mean_difference": -0.355, "mean_absolute_difference_as_percent_of_the_mean_size": 25.9, "mean_absolute_difference_in_changes_between_members_as_percent_of_their_mean_size": 23.5}}}, {"quantity": "the reverse barrier, in eV", "methods_and_checks": ["Plane-wave PAW DFT, with waves that fade out about a cutoff of 510 eV and end at 561, the one k-point (¼, ¼, ¼) and 0.01 eV of Gaussian smearing. A learned potential proposed each route, and r²SCAN and HSE06 each relaxed its ends and its elastic band, unless a member's note says otherwise. The other hybrids are single points on HSE06's path, and the other functionals on r²SCAN's. Each member has its own lowest route, so the partner atoms can differ, as well as what the series changes. A route has a start and an end. Each is this route's own local minimum, with the reactants or the products side by side, and their lowest form can lie well under it. Against 10 measured activation energies of H₂'s reaction with dangling bonds and of the H's loss, with zero-point terms, HSE06 was 0.35 eV off on average (16% of their size). That missed our marks, but beat predicting no change between like cases. The others' mean misses were: HISS 0.36 eV (17%), r²SCAN 0.39 eV (18%). At the Si and Ge of a channel, its barriers counted from H₂ in the gas were on average 0.33 eV too low (21%), and its energies to free an H atom 0.48 eV too high (18%). Some of the measured barriers count from H₂ dissolved in the oxide, which could move that first error by 0.1 eV (6%) either way. Those are all in Si, SiGe, SiC or SiO₂, and no other material's, passivant's or step's energy was checked. On Al₂O₃ on As-terminated In₀.₅Ga₀.₅As(001): Its faces' As was allowed to bond to the film's metal but not to O, which sets a large dipole. Seven As atoms there are threefold. In HSE06 the film's bands, and probably its defects' levels with them, lie 1.7 eV lower against the channel than on a cation-terminated (001) face, and the barrier for electrons is 1.1 eV in place of 2.8. Measured barriers are nearer the latter."], "members": [{"member": "H₂", "note": "In HSE06 and r²SCAN the program warned that an end may lie above its minimum, which would make the barrier from it too low. In HSE06 the path passes a well of at least 0.58 eV, so it is more than one step, and only one of its tops was climbed. In HSE06 the path dips at least 0.39 eV under its start on that side of the top, so the barrier from that dip is higher. In r²SCAN the path passes a well of at least 0.64 eV, so it is more than one step, and only one of its tops was climbed. In r²SCAN the path dips at least 0.40 eV under its start on that side of the top, so the barrier from that dip is higher.", "HSE06": 0.88, "HISS": 1.04, "r²SCAN": 0.78, "r²SCAN+rVV10": 0.76, "RPBE": 0.64}, {"member": "H₂O", "note": "In HSE06 and r²SCAN the program warned that an end may lie above its minimum, which would make the barrier from it too low. In HSE06 and r²SCAN an atom over 5 Å away moves by over 0.4 Å between the ends, so the energies may include a change in the stack itself. In HSE06 the path from the end has to climb at least 0.91 eV out of a well past the top, which is more than its barrier. So no rate is given that way. In HSE06 the path passes a well of at least 0.91 eV, so it is more than one step, and only one of its tops was climbed. In HSE06 the path dips at least 0.15 eV under its start on that side of the top, so the barrier from that dip is higher. In r²SCAN the path passes a well of at least 0.29 eV, so it is more than one step, and only one of its tops was climbed. In r²SCAN the path dips at least 0.12 eV under its start on that side of the top, so the barrier from that dip is higher.", "HSE06": 0.56, "HISS": 0.66, "r²SCAN": 0.45, "r²SCAN+rVV10": 0.46, "RPBE": 0.48}], "agreement": {"margin": 0.05, "all methods": {"on_each_member's_sign": {"agree": 2, "disagree": 0}, "on_each_pair's_order": {"agree": 1, "disagree": 0}}, "HISS against HSE06": {"on_each_member's_sign": {"agree": 2, "disagree": 0}, "on_each_pair's_order": {"agree": 1, "disagree": 0}, "mean_difference": 0.13, "mean_absolute_difference_as_percent_of_the_mean_size": 18.1, "mean_absolute_difference_in_changes_between_members_as_percent_of_their_mean_size": 18.8}, "r²SCAN against HSE06": {"on_each_member's_sign": {"agree": 2, "disagree": 0}, "on_each_pair's_order": {"agree": 1, "disagree": 0}, "mean_difference": -0.105, "mean_absolute_difference_as_percent_of_the_mean_size": 14.6, "mean_absolute_difference_in_changes_between_members_as_percent_of_their_mean_size": 3.1}, "r²SCAN+rVV10 against HSE06": {"on_each_member's_sign": {"agree": 2, "disagree": 0}, "on_each_pair's_order": {"agree": 1, "disagree": 0}, "mean_difference": -0.11, "mean_absolute_difference_as_percent_of_the_mean_size": 15.3, "mean_absolute_difference_in_changes_between_members_as_percent_of_their_mean_size": 6.2}, "RPBE against HSE06": {"on_each_member's_sign": {"agree": 2, "disagree": 0}, "on_each_pair's_order": {"agree": 1, "disagree": 0}, "mean_difference": -0.16, "mean_absolute_difference_as_percent_of_the_mean_size": 22.2, "mean_absolute_difference_in_changes_between_members_as_percent_of_their_mean_size": 50.0}}}, {"quantity": "the reaction energy, in eV", "methods_and_checks": ["Plane-wave PAW DFT, with waves that fade out about a cutoff of 510 eV and end at 561, the one k-point (¼, ¼, ¼) and 0.01 eV of Gaussian smearing. A learned potential proposed each route, and r²SCAN and HSE06 each relaxed its ends and its elastic band, unless a member's note says otherwise. The other hybrids are single points on HSE06's path, and the other functionals on r²SCAN's. Each member has its own lowest route, so the partner atoms can differ, as well as what the series changes. A route has a start and an end. Each is this route's own local minimum, with the reactants or the products side by side, and their lowest form can lie well under it. Against 10 measured activation energies of H₂'s reaction with dangling bonds and of the H's loss, with zero-point terms, HSE06 was 0.35 eV off on average (16% of their size). That missed our marks, but beat predicting no change between like cases. The others' mean misses were: HISS 0.36 eV (17%), r²SCAN 0.39 eV (18%). At the Si and Ge of a channel, its barriers counted from H₂ in the gas were on average 0.33 eV too low (21%), and its energies to free an H atom 0.48 eV too high (18%). Some of the measured barriers count from H₂ dissolved in the oxide, which could move that first error by 0.1 eV (6%) either way. Those are all in Si, SiGe, SiC or SiO₂, and no other material's, passivant's or step's energy was checked. On Al₂O₃ on As-terminated In₀.₅Ga₀.₅As(001): Its faces' As was allowed to bond to the film's metal but not to O, which sets a large dipole. Seven As atoms there are threefold. In HSE06 the film's bands, and probably its defects' levels with them, lie 1.7 eV lower against the channel than on a cation-terminated (001) face, and the barrier for electrons is 1.1 eV in place of 2.8. Measured barriers are nearer the latter."], "members": [{"member": "H₂", "note": "In HSE06 and r²SCAN the program warned that an end may lie above its minimum, which would make the barrier from it too low. In HSE06 the path passes a well of at least 0.58 eV, so it is more than one step, and only one of its tops was climbed. In HSE06 the path dips at least 0.39 eV under its start on that side of the top, so the barrier from that dip is higher. In r²SCAN the path passes a well of at least 0.64 eV, so it is more than one step, and only one of its tops was climbed. In r²SCAN the path dips at least 0.40 eV under its start on that side of the top, so the barrier from that dip is higher.", "HSE06": 0.0, "HISS": 0.0, "r²SCAN": 0.0, "r²SCAN+rVV10": 0.0, "RPBE": 0.0}, {"member": "H₂O", "note": "In HSE06 and r²SCAN the program warned that an end may lie above its minimum, which would make the barrier from it too low. In HSE06 and r²SCAN an atom over 5 Å away moves by over 0.4 Å between the ends, so the energies may include a change in the stack itself. In HSE06 the path from the end has to climb at least 0.91 eV out of a well past the top, which is more than its barrier. So no rate is given that way. In HSE06 the path passes a well of at least 0.91 eV, so it is more than one step, and only one of its tops was climbed. In HSE06 the path dips at least 0.15 eV under its start on that side of the top, so the barrier from that dip is higher. In r²SCAN the path passes a well of at least 0.29 eV, so it is more than one step, and only one of its tops was climbed. In r²SCAN the path dips at least 0.12 eV under its start on that side of the top, so the barrier from that dip is higher.", "HSE06": 1.3, "HISS": 1.44, "r²SCAN": 1.18, "r²SCAN+rVV10": 1.16, "RPBE": 0.91}], "agreement": {"margin": 0.05, "all methods": {"on_each_member's_sign": {"agree": 1, "disagree": 0, "too_close_to_tell": 1}, "on_each_pair's_order": {"agree": 1, "disagree": 0}}, "HISS against HSE06": {"on_each_member's_sign": {"agree": 1, "disagree": 0, "too_close_to_tell": 1}, "on_each_pair's_order": {"agree": 1, "disagree": 0}, "mean_difference": 0.07, "mean_absolute_difference_as_percent_of_the_mean_size": 10.8, "mean_absolute_difference_in_changes_between_members_as_percent_of_their_mean_size": 10.8}, "r²SCAN against HSE06": {"on_each_member's_sign": {"agree": 1, "disagree": 0, "too_close_to_tell": 1}, "on_each_pair's_order": {"agree": 1, "disagree": 0}, "mean_difference": -0.06, "mean_absolute_difference_as_percent_of_the_mean_size": 9.2, "mean_absolute_difference_in_changes_between_members_as_percent_of_their_mean_size": 9.2}, "r²SCAN+rVV10 against HSE06": {"on_each_member's_sign": {"agree": 1, "disagree": 0, "too_close_to_tell": 1}, "on_each_pair's_order": {"agree": 1, "disagree": 0}, "mean_difference": -0.07, "mean_absolute_difference_as_percent_of_the_mean_size": 10.8, "mean_absolute_difference_in_changes_between_members_as_percent_of_their_mean_size": 10.8}, "RPBE against HSE06": {"on_each_member's_sign": {"agree": 1, "disagree": 0, "too_close_to_tell": 1}, "on_each_pair's_order": {"agree": 1, "disagree": 0}, "mean_difference": -0.195, "mean_absolute_difference_as_percent_of_the_mean_size": 30.0, "mean_absolute_difference_in_changes_between_members_as_percent_of_their_mean_size": 30.0}}}, {"quantity": "the top's height over the separated reactants, with the site neutral, any molecule in the gas and any carrier at the band edge of In₀.₅Ga₀.₅As, in eV", "methods_and_checks": ["Plane-wave PAW DFT, with waves that fade out about a cutoff of 510 eV and end at 561, the one k-point (¼, ¼, ¼) and 0.01 eV of Gaussian smearing. A learned potential proposed each route, and r²SCAN and HSE06 each relaxed its ends and its elastic band, unless a member's note says otherwise. The other hybrids are single points on HSE06's path, and the other functionals on r²SCAN's. Each member has its own lowest route, so the partner atoms can differ, as well as what the series changes. A route has a start and an end. Each is this route's own local minimum, with the reactants or the products side by side, and their lowest form can lie well under it. Against 10 measured activation energies of H₂'s reaction with dangling bonds and of the H's loss, with zero-point terms, HSE06 was 0.35 eV off on average (16% of their size). That missed our marks, but beat predicting no change between like cases. The others' mean misses were: HISS 0.36 eV (17%), r²SCAN 0.39 eV (18%). At the Si and Ge of a channel, its barriers counted from H₂ in the gas were on average 0.33 eV too low (21%), and its energies to free an H atom 0.48 eV too high (18%). Some of the measured barriers count from H₂ dissolved in the oxide, which could move that first error by 0.1 eV (6%) either way. Those are all in Si, SiGe, SiC or SiO₂, and no other material's, passivant's or step's energy was checked. On Al₂O₃ on As-terminated In₀.₅Ga₀.₅As(001): Its faces' As was allowed to bond to the film's metal but not to O, which sets a large dipole. Seven As atoms there are threefold. In HSE06 the film's bands, and probably its defects' levels with them, lie 1.7 eV lower against the channel than on a cation-terminated (001) face, and the barrier for electrons is 1.1 eV in place of 2.8. Measured barriers are nearer the latter."], "members": [{"member": "H₂", "note": "In HSE06 and r²SCAN the program warned that an end may lie above its minimum, which would make the barrier from it too low. In HSE06 the path passes a well of at least 0.58 eV, so it is more than one step, and only one of its tops was climbed. In HSE06 the path dips at least 0.39 eV under its start on that side of the top, so the barrier from that dip is higher. In r²SCAN the path passes a well of at least 0.64 eV, so it is more than one step, and only one of its tops was climbed. In r²SCAN the path dips at least 0.40 eV under its start on that side of the top, so the barrier from that dip is higher.", "HSE06": 1.09, "HISS": 1.2, "r²SCAN": 0.92, "r²SCAN+rVV10": 0.81, "RPBE": 1.11}, {"member": "H₂O", "note": "In HSE06 and r²SCAN the program warned that an end may lie above its minimum, which would make the barrier from it too low. In HSE06 and r²SCAN an atom over 5 Å away moves by over 0.4 Å between the ends, so the energies may include a change in the stack itself. In HSE06 the path from the end has to climb at least 0.91 eV out of a well past the top, which is more than its barrier. So no rate is given that way. In HSE06 the path passes a well of at least 0.91 eV, so it is more than one step, and only one of its tops was climbed. In HSE06 the path dips at least 0.15 eV under its start on that side of the top, so the barrier from that dip is higher. In r²SCAN the path passes a well of at least 0.29 eV, so it is more than one step, and only one of its tops was climbed. In r²SCAN the path dips at least 0.12 eV under its start on that side of the top, so the barrier from that dip is higher.", "HSE06": 1.35, "HISS": 1.5, "r²SCAN": 0.89, "r²SCAN+rVV10": 0.67, "RPBE": 1.47}], "agreement": {"margin": 0.05, "all methods": {"on_each_member's_sign": {"agree": 2, "disagree": 0}, "on_each_pair's_order": {"agree": 0, "disagree": 1}}, "HISS against HSE06": {"on_each_member's_sign": {"agree": 2, "disagree": 0}, "on_each_pair's_order": {"agree": 1, "disagree": 0}, "mean_difference": 0.13, "mean_absolute_difference_as_percent_of_the_mean_size": 10.7, "mean_absolute_difference_in_changes_between_members_as_percent_of_their_mean_size": 15.4}, "r²SCAN against HSE06": {"on_each_member's_sign": {"agree": 2, "disagree": 0}, "on_each_pair's_order": {"agree": 0, "disagree": 0, "too_close_to_tell": 1}, "mean_difference": -0.315, "mean_absolute_difference_as_percent_of_the_mean_size": 25.8, "mean_absolute_difference_in_changes_between_members_as_percent_of_their_mean_size": 111.5}, "r²SCAN+rVV10 against HSE06": {"on_each_member's_sign": {"agree": 2, "disagree": 0}, "on_each_pair's_order": {"agree": 0, "disagree": 1}, "mean_difference": -0.48, "mean_absolute_difference_as_percent_of_the_mean_size": 39.3, "mean_absolute_difference_in_changes_between_members_as_percent_of_their_mean_size": 153.8}, "RPBE against HSE06": {"on_each_member's_sign": {"agree": 2, "disagree": 0}, "on_each_pair's_order": {"agree": 1, "disagree": 0}, "mean_difference": 0.07, "mean_absolute_difference_as_percent_of_the_mean_size": 5.7, "mean_absolute_difference_in_changes_between_members_as_percent_of_their_mean_size": 38.5}}}]}